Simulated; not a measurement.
{"formula": "AgZn2AlS4", "space_group": "I-42m", "property": "band gap", "method": {"name": "HSE06, without phonons or spin–orbit coupling, but for the values that name the coupling", "program": "dft", "known_error": "In our tests on 80 compounds of Cu or Ag, HSE06 missed the measured gap by 0.35 eV on average, and was usually too narrow."}, "structure": {"cell": {"a": 5.538, "c": 10.629}, "sites": [["Ag", "2a", 0, 0, 0], ["Zn", "4d", 0, 0.5, 0.25], ["Al", "2b", 0, 0, 0.5], ["S", "8i", 0.2292, 0.2292, 0.3711]], "relaxed_in": "r²SCAN", "starting_structure": "a calculated one from the Alexandria database"}, "values": {"band_gap_eV": 3.09, "gap_type": "direct", "valence_top_at": "Γ", "conduction_bottom_at": "Γ", "least_direct_gap_eV": 3.09, "band_gap_with_spin_orbit_eV": 3.09}, "ground_state": {"method": "r²SCAN", "program": "dft", "energy_above_hull_meV_per_atom": 13, "band_gap_eV": 2.42, "magnetic_order": "none"}, "notes_on_the_results": {"notes": ["Spin–orbit coupling doesn't change the gap in r²SCAN on this structure, and so is taken not to change HSE06's."]}, "run_times": {"this_property": ["HSE06 single point with band energies (8 atoms, 75 k-points, bands at 3 k-points): 32 s on 16 vCPUs (AMD EPYC).", "r²SCAN+SOC single point with band energies (8 atoms, 75 k-points, with a search for the band edges): 43 s on 16 vCPUs (Intel Xeon).", "Together these used 20 vCPU-minutes.", "Of these, the runs added for a study of the band edges with spin–orbit coupling used 11 vCPU-minutes."]}}